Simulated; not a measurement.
{"material": "amorphous Ge₂₀As₁₉Te₆₁", "family": "infrared chalcogenide glasses", "design": {"base": "Te", "second": "As", "second_percent": 19, "third": "Ge", "third_percent": 20, "fourth": null, "fourth_percent": 0}, "nominal_atomic_percent": {"As": 19.0, "Ge": 20.0, "Te": 61.0}, "method": "One cell of this glass, which learned potentials quenched from the melt and DFT then relaxed. One cell's values scatter about the glass's. The melts were cooled under a load, which was chosen to bring six trial glasses near their measured densities. So fast a quench leaves more disorder than a real glass has, and the composition may really crystallise or unmix. VASP then calculated the cells in r²SCAN+rVV10 at one k-point, without spin. A cell counts as relaxed if no force is over 0.15 eV/Å. A learned potential proposes how the ions follow a strain or a field, and directions in which it slides are pinned. That can leave one cell's modulus a fifth too high. The moduli are Voigt's averages, an upper bound. Neighbours are counted within 0.4 Å of the sum of their covalent radii but not across four-membered rings, and their means are over the atoms. The mean bond length averages each kind of bond's median. The formation energy is from the elements' crystals and molecules, whose runs had their own cutoff and k-meshes, with no correction. The electrons' responses are plain r²SCAN's. The spectrum is of independent electrons on a finer mesh, with the empty bands raised by HSE06's shift. Tauc's line is fitted where α is 100,000 to 400,000 per cm. The index is at 1550 nm, from that spectrum alone. The index leaves out the defects' absorption, below the Tauc gap or under 0.25 eV in r²SCAN. A nearly gapless cell's index can be a fifth from the others'.", "check_against_measurements": {"summary": "Against measurements on chalcogenide films and glasses, this method's mean error, and its root-mean-square error in a change, were: density 3% low and 4% (32 cases, and 1 with no value); Young's modulus 14% low and 20% (32 cases); index 7% high and 11% (18 cases); dielectric constant κ 4% high and 24% (8 cases, and 2 with no value); Tauc gap 22% low and 29% (27 cases). Over amorphous materials of all sorts, they were 1% high and 2% for 50 bond lengths, and 1% high and 13% for 53 coordination numbers. Between like materials the Tauc gap did no better than predicting no change. There were too few cases to judge dielectric constant κ. No formation energy or thermal conductivity was compared.", "properties": {"density": {"bar": "met", "least_change_taken_as_resolved": "10%"}, "Young's modulus": {"bar": "missed, with an error in a change of 20%, against a bar of 13% and 44% for predicting no change", "least_change_taken_as_resolved": "22%"}, "refractive index": {"bar": "missed, with an error in a change of 11%, against a bar of 3.5% and 22% for predicting no change", "least_change_taken_as_resolved": "13%"}, "mean bond length": {"bar": "missed, with an error in a change of 2.7% among films, against a bar of 2% and 22% for predicting no change", "least_change_taken_as_resolved": "4%"}, "mean coordination number": {"bar": "missed, with an error in a change of 13% (15% among films), against a bar of 10% and 69% for predicting no change", "least_change_taken_as_resolved": "17%"}}, "failed": {"Tauc gap, between like materials": "an error in a change of 29%, against a bar of 9% and 24% for predicting no change"}}, "atoms_in_the_cell": {"As": 18, "Ge": 20, "Te": 60}, "density_g_per_cm3": 5.395, "youngs_modulus_gpa": 24.399, "mean_coordination": 2.592, "mean_bond_length_angstrom": 2.633, "formation_energy_ev_per_atom": 0.075, "refractive_index": 4.269, "tauc_gap_ev": 0.56, "bulk_modulus_gpa": 18.406, "shear_modulus_gpa": 9.538, "hse06_gap_between_levels_at_gamma_ev": 0.392, "failures": ["It gave no response to a field. Its gap in r²SCAN is under 0.25 eV, which is too narrow for a finite field."], "structure_from_the_learned_potential": {"cubic_cell_side_angstrom": 14.806, "positions_angstrom": {"As": [[10.89, 2.564, 9.274], [9.43, 8.599, 12.591], [3.756, 10.105, 8.497], [13.001, 9.933, 5.423], [2.018, 2.192, 13.217], [6.128, 9.387, 8.754], [9.687, 13.33, 0.542], [3.63, 5.69, 12.89], [11.138, 0.718, 12.782], [13.678, 10.905, 3.209], [7.199, 11.564, 5.539], [3.77, 4.405, 6.648], [12.624, 3.407, 3.199], [0.455, 6.415, 10.953], [11.981, 7.711, 4.91], [3.187, 6.67, 7.598], [0.304, 8.459, 9.547], [7.36, 1.769, 10.985]], "Ge": [[4.182, 3.278, 12.66], [8.044, 11.515, 12.89], [12.671, 5.207, 1.47], [13.137, 7.301, 2.767], [12.297, 1.59, 1.505], [1.47, 6.7, 0.804], [0.364, 14.782, 4.078], [7.332, 4.763, 13.462], [11.65, 7.135, 10.453], [11.787, 13.911, 6.516], [0.81, 7.535, 7.252], [9.739, 2.507, 5.609], [12.076, 0.756, 10.459], [13.633, 14.421, 2.136], [3.858, 12.308, 9.684], [2.377, 14.227, 1.067], [4.363, 1.032, 3.527], [8.602, 1.703, 8.818], [0.998, 14.402, 10.302], [6.151, 9.452, 6.31]], "Te": [[12.009, 2.215, 6.928], [2.685, 14.206, 8.353], [14.581, 5.089, 14.489], [9.124, 10.102, 14.781], [11.713, 13.118, 13.654], [2.42, 2.06, 1.036], [10.767, 11.194, 6.022], [14.368, 12.251, 10.623], [6.014, 6.776, 8.48], [5.34, 9.187, 0.031], [5.622, 10.706, 12.45], [13.503, 6.173, 6.364], [2.321, 5.028, 9.671], [5.291, 0.478, 5.981], [11.953, 7.995, 12.881], [6.061, 3.214, 3.624], [6.022, 2.75, 14.416], [7.867, 3.497, 7.106], [4.816, 12.571, 6.059], [13.178, 5.079, 10.142], [3.846, 5.683, 0.71], [8.49, 14.178, 7.605], [9.048, 3.708, 11.766], [9.728, 1.009, 1.567], [12.484, 9.388, 1.422], [2.784, 8.888, 10.598], [9.497, 10.695, 10.938], [9.26, 6.521, 9.591], [3.012, 10.22, 0.974], [9.032, 0.086, 4.877], [1.266, 9.772, 5.939], [2.847, 14.673, 12.228], [4.073, 4.992, 4.112], [2.337, 11.639, 11.876], [2.416, 13.307, 3.497], [7.946, 14.021, 13.465], [6.232, 12.987, 10.297], [1.364, 3.249, 6.849], [8.752, 8.723, 3.398], [14.485, 13.63, 6.274], [6.206, 14.255, 2.338], [11.861, 13.258, 9.297], [7.091, 10.926, 2.993], [1.111, 2.513, 4.142], [3.826, 8.673, 5.179], [4.73, 13.674, 0.04], [10.051, 4.063, 3.563], [11.864, 12.805, 3.103], [9.781, 8.533, 7.609], [5.132, 2.9, 10.209], [7.474, 7.348, 5.543], [8.623, 6.154, 0.415], [12.179, 9.213, 8.964], [0.076, 13.448, 0.062], [1.227, 8.869, 14.198], [14.451, 1.779, 10.111], [0.85, 6.935, 3.283], [10.796, 4.484, 14.555], [5.962, 6.556, 12.189], [13.066, 2.175, 13.849]]}}, "structure_relaxed_by_dft": {"cubic_cell_side_angstrom": 14.765, "positions_angstrom": {"As": [[10.765, 2.586, 9.19], [9.447, 8.679, 12.606], [3.759, 10.135, 8.448], [12.969, 9.981, 5.392], [2.048, 2.216, 13.159], [6.112, 9.262, 8.695], [9.624, 13.38, 0.447], [3.655, 5.754, 12.829], [11.075, 0.859, 12.778], [13.65, 10.948, 3.151], [7.071, 11.342, 5.435], [3.693, 4.304, 6.676], [12.584, 3.492, 3.195], [0.47, 6.26, 10.995], [11.885, 7.761, 4.907], [3.168, 6.523, 7.737], [0.283, 8.316, 9.621], [7.321, 1.705, 10.894]], "Ge": [[4.194, 3.347, 12.561], [7.938, 11.546, 12.711], [12.695, 5.298, 1.447], [13.157, 7.313, 2.831], [12.274, 1.676, 1.492], [1.55, 6.858, 0.948], [0.276, 0.015, 4.093], [7.419, 4.744, 13.456], [11.587, 7.17, 10.442], [11.591, 13.785, 6.839], [0.693, 7.346, 7.295], [9.673, 2.578, 5.46], [11.979, 0.824, 10.446], [13.55, 14.416, 2.108], [3.968, 12.297, 9.707], [2.307, 14.161, 1.115], [4.406, 1.036, 3.518], [8.538, 1.621, 8.688], [1.025, 14.374, 10.371], [6.04, 9.224, 6.231]], "Te": [[11.878, 2.085, 6.869], [2.697, 14.18, 8.385], [14.627, 5.331, 14.428], [9.168, 10.299, 14.696], [11.632, 13.157, 13.514], [2.531, 2.028, 0.998], [10.695, 11.232, 6.005], [14.545, 12.122, 10.804], [5.914, 6.644, 8.441], [5.365, 8.666, 14.528], [5.563, 10.458, 12.431], [13.288, 6.104, 6.353], [2.16, 4.719, 9.651], [5.329, 0.298, 5.982], [11.99, 8.142, 12.834], [6.095, 3.205, 3.472], [5.984, 2.791, 14.39], [7.761, 3.438, 7.007], [4.728, 12.377, 5.971], [13.057, 5.049, 10.169], [3.863, 5.651, 0.689], [8.617, 14.147, 7.274], [9.028, 3.73, 11.619], [9.686, 1.199, 1.439], [12.521, 9.36, 1.389], [2.756, 8.82, 10.519], [9.377, 10.641, 10.77], [9.227, 6.452, 9.537], [3.694, 9.979, 1.606], [9.08, 0.228, 4.435], [1.088, 9.641, 6.046], [2.988, 14.715, 12.163], [4.221, 5.083, 4.256], [2.438, 11.581, 11.941], [2.34, 13.279, 3.543], [7.879, 14.059, 13.302], [6.328, 13.118, 10.16], [1.193, 3.277, 6.781], [8.788, 8.695, 3.411], [14.328, 13.669, 6.326], [6.148, 14.18, 2.203], [11.758, 13.178, 9.504], [6.988, 10.756, 2.867], [0.974, 2.577, 4.082], [3.67, 8.384, 5.265], [4.568, 13.511, 14.754], [10.03, 4.269, 3.538], [11.791, 12.788, 3.1], [9.716, 8.423, 7.454], [5.125, 2.932, 10.121], [7.498, 7.192, 5.466], [8.674, 6.237, 0.41], [12.007, 9.282, 8.939], [0.073, 13.434, 0.029], [1.45, 9.352, 0.141], [14.394, 1.762, 10.045], [0.871, 6.613, 3.424], [10.884, 4.608, 14.421], [6.038, 6.524, 12.137], [13.078, 2.244, 13.789]]}}, "run_times": ["melt and quench on a learned NEP in LAMMPS, and an anneal on PET-MAD-S 1.6, 6 runs (98 to 102 atoms): 970 to 1,020 s each on 4 vCPUs (AMD EPYC).", "r²SCAN+rVV10 relaxation in VASP, 6 runs (98 to 102 atoms): 885 to 1,417 s each on 16 vCPUs (AMD EPYC, Intel Xeon).", "r²SCAN response to a field in VASP, with no result, 3 runs: 61 to 140 s each on 16 vCPUs (AMD EPYC, Intel Xeon).", "r²SCAN+rVV10 elastic constants in VASP, 6 runs (98 to 102 atoms): 889 to 1,583 s each on 16 vCPUs (AMD EPYC, Intel Xeon).", "HSE06 levels in VASP, 4 runs (98 to 102 atoms): 214 to 282 s each on 16 vCPUs (AMD EPYC, Intel Xeon).", "r²SCAN optical spectrum in VASP, 4 runs (98 to 102 atoms): 730 to 879 s each on 16 vCPUs (AMD EPYC, Intel Xeon).", "r²SCAN response to a field in VASP (98 atoms): 3,348 s on 16 vCPUs (AMD EPYC).", "r²SCAN+rVV10 force constants in VASP (98 atoms): 621 s on 16 vCPUs (AMD EPYC)."]}